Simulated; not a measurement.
{"formula": "C8H9IO2", "space_group": "Cmc2_1", "property": "orbital make-up of the electronic states", "method": {"name": "r²SCAN+rVV10, with Löwdin's projections of the states", "program": "our DFT code", "known_error": "In our tests on 61 crystals, our DFT code and VASP agreed within 0.05 eV on a centre and 1 point on a share nine times in ten, but another choice of orbitals often changes a share by 10 to 60% of itself, and typically moves a centre by 0.1 eV, or by 0.3 for an early metal's d and 0.7 for a metal's p."}, "notes": ["Our DFT code projects the states on free atoms' orbitals, made orthogonal by Löwdin's method, and our own script averages over energy, so counts and shares are approximate.", "A shell's centre is the mean energy of the middle 80% of its filled states, over all its element's atoms, and its marks are the means around their 10% and 90% points. Its count includes its share of the bonds, so a formally empty shell has one too.", "What a shell has below the lowest energy that is counted, as in the 2s bands of N, O and F, is left out, so its count can be short.", "Energies are from the valence-band top, and states are counted down to −12 eV. A shell may have gaps between its marks, so its centre is a mean and needn't be a level. Weight in a distant band can pull a mark far out, and the centre too.", "The shares of the highest filled and the lowest empty state are means over any states that are degenerate with them. Those within 0.3 eV can differ, since a flatter band nearby can outweigh that state.", "The rest of the states lies in shells that aren't named, such as most elements' outer s, or in no orbital, as between the atoms.", "These states are calculated without spin–orbit coupling, which would split I 5p.", "The remaining notes are on the crystal's structure and ground state.", "In a crystal of molecules, the gap in r²SCAN+rVV10 was typically 35 to 45% narrower than by G₀W₀ in our tests."], "structure": {"cell": {"a": 12.228, "b": 8.505, "c": 8.248}, "sites": [["C", "4a", 0, 0.0546, 0], ["C", "4a", 0, 0.2913, 0.2306], ["C", "8b", 0.0991, 0.1129, 0.0556], ["C", "8b", 0.0996, 0.2327, 0.1718], ["C", "8b", 0.2069, 0.2611, 0.669], ["H", "4a", 0, 0.0381, 0.4098], ["H", "8b", 0.1429, 0.1951, 0.7302], ["H", "8b", 0.1752, 0.0666, 0.0087], ["H", "8b", 0.2021, 0.2421, 0.5383], ["H", "8b", 0.1975, 0.3862, 0.6957], ["O", "8b", 0.1919, 0.2972, 0.2322], ["I", "4a", 0, 0.4639, 0.4115]], "relaxed_in": "r²SCAN+rVV10", "starting_structure": "a measured one from the Crystallography Open Database"}, "values": {"filled_shells": {"C 2p": {"electrons_per_atom": 2.7, "centre_eV": -5.11, "lower_mark_eV": -8.8, "upper_mark_eV": -1.2}, "H 1s": {"electrons_per_atom": 0.6, "centre_eV": -5.4, "lower_mark_eV": -8.9, "upper_mark_eV": -2.9}, "O 2p": {"electrons_per_atom": 4.1, "centre_eV": -4.73, "lower_mark_eV": -8.1, "upper_mark_eV": -1.1}, "I 5p": {"electrons_per_atom": 4.9, "centre_eV": -1.71, "lower_mark_eV": -4.6, "upper_mark_eV": -0.3}}, "shares_within_0.3_eV_of_the_valence_band_top_percent": {"C 2p": 48, "I 5p": 30, "O 2p": 19, "H 1s": 2, "the rest": 2}, "shares_within_0.3_eV_of_the_conduction_band_bottom_percent": {"C 2p": 65, "I 5p": 15, "O 2p": 3, "H 1s": 2, "the rest": 16}, "shares_of_the_highest_filled_state_percent": {"I 5p": 44, "C 2p": 35, "O 2p": 18, "H 1s": 2, "the rest": 2}, "shares_of_the_lowest_empty_state_percent": {"C 2p": 79, "I 5p": 7, "O 2p": 2, "H 1s": 2, "the rest": 11}}, "ground_state": {"method": "r²SCAN+rVV10", "program": "our DFT code", "energy_above_hull_meV_per_atom": 241, "magnetic_order": "none"}, "notes_on_the_results": {"notes": ["The remaining notes are on the crystal's structure and ground state.", "Its volume ends 7% smaller than in the measured structure from which it began. The calculation leaves out thermal and zero-point expansion."]}, "run_times": {"this_property": ["Our DFT code, r²SCAN+rVV10 single point with density of states (40 atoms, 48 k-points, 448-point k-mesh for the density of states): 88 s on 16 vCPUs (Intel Xeon)."]}}